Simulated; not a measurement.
{"formula": "Rb3YCl6", "space_group": "C2/c", "property": "refractive index and optical absorption", "method": {"name": "r²SCAN+rVV10 by independent particles, moved to HSE06's gap, without excitons, local fields, phonons or spin–orbit coupling", "program": "dft", "known_error": "In our tests on 54 crystals with direct gaps over 1.2 eV, it missed the refractive index measured below the gap by 3% on average, while Abbe numbers were about a quarter too high, and absorption near the edge was often only half the measured."}, "notes": ["The onsets rest on HSE06's gap, which is too narrow in such halides, and leave out excitons, which lower a real edge and so take back part of that error. In our tests on five, that gap lay from 1.5 eV under the measured edge of absorption to 0.3 above it.", "The remaining notes are on the crystal's structure and ground state.", "The gap of a halide in r²SCAN+rVV10 is typically 25 to 35% too narrow, by our tests."], "caution": "The crystal's structure or ground state is in some doubt; see the notes after the results.", "structure": {"cell": {"a": 25.688, "b": 7.802, "c": 12.539, "beta": 99.15}, "sites": [["Rb", "8f", 0.0494, 0.2198, 0.9264], ["Rb", "8f", 0.1554, 0.1833, 0.6451], ["Rb", "8f", 0.1608, 0.3204, 0.2991], ["Y", "4c", 0.25, 0.25, 0], ["Y", "4e", 0, 0.2969, 0.25], ["Cl", "8f", 0.0567, 0.271, 0.4409], ["Cl", "8f", 0.0607, 0.0616, 0.1802], ["Cl", "8f", 0.0608, 0.4503, 0.7031], ["Cl", "8f", 0.1724, 0.0412, 0.9199], ["Cl", "8f", 0.1737, 0.4583, 0.0324], ["Cl", "8f", 0.2497, 0.112, 0.1927]], "relaxed_in": "r²SCAN+rVV10", "starting_structure": "a calculated one from the Materials Project"}, "values": {"refractive_index_at_long_wavelengths": 1.64, "electronic_permittivity": 2.69, "refractive_index_at_589_nm": 1.66, "birefringence_at_long_wavelengths": 0.009, "birefringence_at_589_nm": 0.01, "abbe_number": 46, "onset_of_direct_absorption_at_1_per_μm_eV": 6.62, "onset_above_band_gap_eV": 0.21, "onset_of_direct_absorption_at_10_per_μm_eV": 6.8, "direct_absorption_at_589_nm_per_μm": 0, "efficiency_of_an_ideal_solar_cell_0.5_μm_thick_by_direct_absorption_percent": 0.0}, "ground_state": {"method": "r²SCAN+rVV10", "program": "dft", "energy_above_hull_meV_per_atom": 0, "magnetic_order": "none"}, "notes_on_the_results": {"notes": ["Every transition is moved up by 0.91 eV, which makes the least direct gap 6.41 eV, as in HSE06. That is also its band gap.", "The transition across r²SCAN+rVV10's least direct gap, at Γ, is forbidden or nearly so: its Kane energy 2|p|²/m is under 0.01 eV. The first transition at that point whose mean Kane energy is 1 eV or more lies 0.34 eV higher.", "The polarisations' onsets lie close together: their spread, from where one reaches 1 per μm to where all do, is 0.06 eV.", "Up to 13 eV, the mean ε₂, smoothed by 0.1 eV, has peaks of 3.5 at 7.4 eV and 4.0 at 10.1 eV.", "The remaining notes are on the crystal's structure and ground state.", "Learned potentials relaxed some other structures of this formula and put them higher, and DFT didn't calculate them, so one may still be lower."]}, "run_times": {"this_property": ["HSE06 single point with band energies (40 atoms, 6 k-points, bands at 4 k-points): 38 s on 32 vCPUs (AMD EPYC).", "r²SCAN+rVV10 single point with independent-particle optics (40 atoms, 16 k-points, 413 bands, k·p interpolation between the k-points): 1.7 min on 16 vCPUs (AMD EPYC).", "r²SCAN+rVV10 single point with independent-particle optics (40 atoms, 16 k-points, 1 k-point for the optics, 152 empty bands): 46 s on 16 vCPUs (AMD EPYC).", "Together these used 60 vCPU-minutes."]}}